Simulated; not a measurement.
{"material": "amorphous SiO₂ on Ge₇Sn", "family": "amorphous insulators on silicon, germanium and other cubic channels", "design": {"channel": "Ge7Sn", "host": "Si", "guest": null, "share": 0.3, "nitrogen": 0}, "what": "one periodic stack of amorphous SiO₂ and Ge₇Sn(001), with two interfaces", "formula": "Sn12Ge76O114Si49", "method": "A stack is periodic, with two abrupt interfaces on Ge₇Sn(001), and has no native oxide, interlayer, hydrogen or fixed charge. The insulator has just enough extra anions to take the electrons of the faces' cut bonds. The channel is an unstrained, ordered cell of eight atoms, and not a random alloy. The insulator was melted and quenched between the faces by the learned potential PET-MAD, with every mass set to 25 u, under restraints that keep the channel whole, its back bonds free of anions, the anions apart and the film unpolarised. Then r²SCAN relaxed it for up to about eight steps at one k-point, with the channel's inner planes held, and lined up the two sides by the potentials at their atoms. The insulator's edges are medians over 6 cells of the glass alone, which PET-MAD quenched and r²SCAN relaxed. They are from PBE0 with 1/ε∞ of exact exchange, in one snapshot of PET-MAD's zero-point and 300 K vibrations. The channel's edges are HSE06's at r²SCAN's lattice, with the valence edge raised as spin–orbit coupling raises r²SCAN's. The code is our DFT code, but for the channel's lattice and spin–orbit shift and the glass's ε∞, which are VASP's.", "check_against_measurements": {"summary": "This method failed its check, against internal photoemission from one group on 12 channels and photoemission from seven groups on silicon. Between channels, a change in the insulator's conduction edge over the channel's valence edge was 0.68 eV off (root mean square), where 0.5 was allowed and predicting no change gives 0.70. A change of insulator was 0.69 eV off for electrons, against 0.64, and 0.87 for holes, against 0.92. Without silica, both were about twice as far off as predicting no change. Against internal photoemission, the conduction edges of insulators other than silica lay 0.5 eV too low on silicon, on average, and 0.5 eV too high on germanium. Barriers for holes were 0.7 eV too high on average, and Al₂O₃'s and HfO₂'s on silicon 0.9 to 2.3 eV too high. Nine of the alloy channels weren't compared, SiGe among them. The channel's gap, which the barrier for electrons subtracts, is unchecked, as are the density, the permittivity and the bonds.", "properties": {}}, "caveats": ["The potential feels no long-range field, and it sets where the ions near the interface end up, and so the interface's dipole. Melting eight pairs again in r²SCAN moved their mean barriers by up to 0.7 eV, and the standard errors leave that out.", "A stack has a gap if r²SCAN gives it over 0.3 eV at its one k-point. The others are averaged in, and the mean is unsound if they are the majority.", "By our own rule, a cell is partly crystallised if its cations' strongest Bragg peak is over half a perfect crystal's. Glassy ones have 0.15 to 0.4 of it, and some lie between.", "The hybrid's gaps of these glasses can miss those of real films by about 2 eV either way. Silica's is 9.9 eV against a measured 8.9 (Afanas'ev and Stesmans, 2000)."], "caution": "Some of these results are doubtful; see the notes after them.", "this_stack": {"electron_barrier_ev": 3.867, "hole_barrier_ev": 5.944, "r2scan_gap_at_one_k_point_ev": 0.224}, "mean_of_all_stacks": {"electron_barrier_ev": 4.811, "hole_barrier_ev": 5.0, "percent_with_a_gap": 50.0}, "partly_crystallised": false, "strongest_bragg_peak_of_the_cations": 0.222, "mean_atom_of_the_channel_faces": {"bonds_to_insulator_anions": 2.0, "bonds_to_insulator_cations": 0.0, "bonds_along_the_face": 0.0, "share_with_under_four_bonds": 0.125}, "largest_force_left_ev_angstrom": 0.078, "quench_ps": 13.8, "structure_from_learned_potential": {"lattice_angstrom": [[11.592, 0.0, 0.0], [0.0, 11.592, 0.0], [0.0, 0.0, 33.413]], "sites_fractional": [["Ge", 0.9952, 0.9833, 0.425], ["Ge", 0.2737, 0.2542, 0.4455], ["Ge", 0.9858, 0.4322, 0.4369], ["Ge", 0.2026, 0.7308, 0.4229], ["Ge", 0.5055, 0.9705, 0.4485], ["Ge", 0.734, 0.296, 0.4301], ["Ge", 0.5864, 0.567, 0.4394], ["Ge", 0.7815, 0.7734, 0.442], ["Ge", 0.1374, 0.354, 0.3911], ["Sn", 0.3876, 0.117, 0.3978], ["Ge", 0.1244, 0.8806, 0.3801], ["Sn", 0.3853, 0.6056, 0.4006], ["Ge", 0.6192, 0.4104, 0.3839], ["Sn", 0.86, 0.1367, 0.3935], ["Ge", 0.6271, 0.8624, 0.3961], ["Sn", 0.9115, 0.6238, 0.402], ["Ge", 0.002, 0.2503, 0.3468], ["Ge", 0.2575, 0.0057, 0.3461], ["Ge", 0.9991, 0.7502, 0.3442], ["Ge", 0.2459, 0.4952, 0.3492], ["Ge", 0.5053, 0.2568, 0.3488], ["Ge", 0.7418, 0.9934, 0.3494], ["Ge", 0.4972, 0.7479, 0.3503], ["Ge", 0.7635, 0.5141, 0.3463], ["Ge", 0.125, 0.125, 0.305], ["Ge", 0.375, 0.375, 0.305], ["Ge", 0.125, 0.625, 0.305], ["Ge", 0.375, 0.875, 0.305], ["Ge", 0.625, 0.125, 0.305], ["Ge", 0.875, 0.375, 0.305], ["Ge", 0.625, 0.625, 0.305], ["Ge", 0.875, 0.875, 0.305], ["Ge", 0.0041, 0.9959, 0.2631], ["Ge", 0.2459, 0.2541, 0.2631], ["Ge", 0.0041, 0.4959, 0.2631], ["Ge", 0.2459, 0.7541, 0.2631], ["Ge", 0.5041, 0.9959, 0.2631], ["Ge", 0.7459, 0.2541, 0.2631], ["Ge", 0.5041, 0.4959, 0.2631], ["Ge", 0.7459, 0.7541, 0.2631], ["Ge", 0.125, 0.375, 0.2183], ["Sn", 0.375, 0.125, 0.2183], ["Ge", 0.125, 0.875, 0.2183], ["Sn", 0.375, 0.625, 0.2183], ["Ge", 0.625, 0.375, 0.2183], ["Sn", 0.875, 0.125, 0.2183], ["Ge", 0.625, 0.875, 0.2183], ["Sn", 0.875, 0.625, 0.2183], ["Ge", 0.0041, 0.2541, 0.1735], ["Ge", 0.2459, 0.9959, 0.1735], ["Ge", 0.0041, 0.7541, 0.1735], ["Ge", 0.2459, 0.4959, 0.1735], ["Ge", 0.5041, 0.2541, 0.1735], ["Ge", 0.7459, 0.9959, 0.1735], ["Ge", 0.5041, 0.7541, 0.1735], ["Ge", 0.7459, 0.4959, 0.1735], ["Ge", 0.125, 0.125, 0.1315], ["Ge", 0.375, 0.375, 0.1315], ["Ge", 0.125, 0.625, 0.1315], ["Ge", 0.375, 0.875, 0.1315], ["Ge", 0.625, 0.125, 0.1315], ["Ge", 0.875, 0.375, 0.1315], ["Ge", 0.625, 0.625, 0.1315], ["Ge", 0.875, 0.875, 0.1315], ["Ge", 0.0064, 0.9969, 0.0882], ["Ge", 0.2415, 0.2552, 0.0881], ["Ge", 0.0155, 0.4883, 0.0882], ["Ge", 0.2419, 0.7559, 0.0874], ["Ge", 0.5124, 0.9901, 0.0896], ["Ge", 0.7423, 0.246, 0.0889], ["Ge", 0.4953, 0.4992, 0.087], ["Ge", 0.7535, 0.7462, 0.0908], ["Ge", 0.1336, 0.3754, 0.0372], ["Sn", 0.4154, 0.1591, 0.0509], ["Ge", 0.1396, 0.8931, 0.0412], ["Sn", 0.3595, 0.6216, 0.0387], ["Ge", 0.5941, 0.3449, 0.0451], ["Sn", 0.8569, 0.1037, 0.0429], ["Ge", 0.6344, 0.8608, 0.0459], ["Sn", 0.891, 0.6277, 0.0461], ["Ge", 0.9579, 0.2672, 0.0038], ["Ge", 0.3168, 0.0028, 0.0026], ["Ge", 0.9972, 0.783, 0.0001], ["Ge", 0.3196, 0.4624, 0.9808], ["Ge", 0.5177, 0.2812, 0.9706], ["Ge", 0.7631, 0.9456, 0.9929], ["Ge", 0.4962, 0.7738, 0.9969], ["Ge", 0.7482, 0.4728, 0.0171], ["O", 0.9727, 0.8649, 0.5126], ["Si", 0.0427, 0.7951, 0.6861], ["O", 0.3777, 0.5125, 0.785], ["O", 0.288, 0.0658, 0.9558], ["Si", 0.1074, 0.6039, 0.9392], ["O", 0.2353, 0.2747, 0.705], ["Si", 0.1193, 0.4814, 0.522], ["O", 0.5166, 0.1274, 0.9642], ["O", 0.9168, 0.3281, 0.5599], ["O", 0.0479, 0.5893, 0.5424], ["O", 0.0781, 0.6534, 0.4313], ["O", 0.6593, 0.7959, 0.7668], ["Si", 0.962, 0.4921, 0.7982], ["Si", 0.5196, 0.3481, 0.4836], ["O", 0.2929, 0.2205, 0.8152], ["O", 0.9513, 0.8157, 0.6496], ["O", 0.4578, 0.5106, 0.9608], ["O", 0.5507, 0.4849, 0.4826], ["Si", 0.5727, 0.5782, 0.948], ["Si", 0.3015, 0.3154, 0.6643], ["O", 0.91, 0.5204, 0.6776], ["Si", 0.0846, 0.052, 0.5874], ["Si", 0.6716, 0.3999, 0.9038], ["Si", 0.9583, 0.5034, 0.6331], ["Si", 0.4653, 0.9391, 0.5905], ["Si", 0.0945, 0.6626, 0.5804], ["Si", 0.47, 0.9757, 0.8494], ["Si", 0.6788, 0.0524, 0.7098], ["O", 0.7586, 0.6257, 0.7268], ["O", 0.367, 0.8876, 0.5604], ["O", 0.8457, 0.1493, 0.7808], ["O", 0.4103, 0.3299, 0.4541], ["Si", 0.413, 0.1832, 0.7937], ["O", 0.7861, 0.9827, 0.7312], ["O", 0.3015, 0.0657, 0.6826], ["O", 0.9739, 0.4513, 0.879], ["Si", 0.4598, 0.4259, 0.81], ["Si", 0.6476, 0.0337, 0.5304], ["O", 0.7975, 0.4072, 0.9248], ["O", 0.1339, 0.3812, 0.5552], ["Si", 0.7692, 0.2363, 0.7537], ["O", 0.9497, 0.7275, 0.8424], ["O", 0.5114, 0.8636, 0.6282], ["O", 0.0427, 0.6077, 0.6211], ["O", 0.4963, 0.3106, 0.5296], ["O", 0.5747, 0.9564, 0.5615], ["O", 0.1415, 0.2581, 0.9388], ["O", 0.3864, 0.6976, 0.5203], ["Si", 0.5185, 0.8596, 0.6766], ["O", 0.2061, 0.837, 0.5052], ["Si", 0.5387, 0.3478, 0.6492], ["O", 0.5682, 0.8906, 0.8325], ["Si", 0.081, 0.6749, 0.8469], ["O", 0.8337, 0.2675, 0.7113], ["Si", 0.1026, 0.9692, 0.7518], ["O", 0.1799, 0.7606, 0.8331], ["O", 0.8253, 0.5349, 0.8199], ["O", 0.9822, 0.3594, 0.8106], ["O", 0.7759, 0.9809, 0.5252], ["O", 0.1709, 0.7494, 0.6735], ["O", 0.3636, 0.3147, 0.9707], ["O", 0.9863, 0.5339, 0.9496], ["O", 0.1862, 0.014, 0.6178], ["O", 0.4801, 0.0938, 0.823], ["O", 0.3621, 0.6551, 0.6456], ["O", 0.3893, 0.8279, 0.6929], ["Si", 0.7103, 0.431, 0.8167], ["O", 0.315, 0.2032, 0.8922], ["O", 0.9755, 0.7071, 0.7162], ["O", 0.9404, 0.5097, 0.7521], ["Si", 0.2767, 0.8313, 0.8086], ["O", 0.2715, 0.2252, 0.6286], ["Si", 0.8504, 0.0101, 0.7743], ["O", 0.4464, 0.916, 0.9737], ["O", 0.2879, 0.4436, 0.6456], ["O", 0.1128, 0.0751, 0.9088], ["O", 0.2189, 0.5233, 0.9461], ["O", 0.167, 0.3534, 0.8587], ["Si", 0.7626, 0.2485, 0.6692], ["O", 0.8736, 0.8968, 0.4366], ["O", 0.0309, 0.3852, 0.626], ["O", 0.3994, 0.5285, 0.5784], ["O", 0.8437, 0.4972, 0.6051], ["O", 0.4106, 0.8851, 0.4782], ["Si", 0.3444, 0.8313, 0.5168], ["O", 0.5669, 0.9766, 0.6984], ["O", 0.857, 0.3612, 0.4521], ["Si", 0.2933, 0.088, 0.6347], ["O", 0.4362, 0.297, 0.6765], ["Si", 0.0964, 0.9279, 0.5077], ["O", 0.84, 0.8148, 0.5741], ["O", 0.4919, 0.9936, 0.8974], ["O", 0.8467, 0.3699, 0.9978], ["O", 0.1511, 0.0972, 0.7429], ["O", 0.4091, 0.053, 0.6106], ["O", 0.723, 0.7348, 0.8391], ["O", 0.9353, 0.1902, 0.9556], ["Si", 0.3879, 0.5297, 0.6272], ["O", 0.9839, 0.9719, 0.7773], ["O", 0.3694, 0.7426, 0.7887], ["O", 0.3456, 0.9168, 0.8389], ["O", 0.0911, 0.9969, 0.4656], ["O", 0.5859, 0.4916, 0.8126], ["O", 0.7071, 0.3624, 0.8581], ["O", 0.6669, 0.9597, 0.9501], ["O", 0.6103, 0.5271, 0.9039], ["O", 0.9642, 0.9906, 0.5995], ["Si", 0.8927, 0.5951, 0.7174], ["Si", 0.8388, 0.8558, 0.5268], ["Si", 0.2663, 0.144, 0.7211], ["O", 0.6542, 0.1598, 0.5502], ["O", 0.0676, 0.1868, 0.5908], ["Si", 0.3218, 0.5993, 0.5466], ["O", 0.7808, 0.9411, 0.8089], ["O", 0.252, 0.523, 0.5138], ["O", 0.3937, 0.393, 0.8519], ["Si", 0.0293, 0.342, 0.8566], ["O", 0.4866, 0.3028, 0.7885], ["O", 0.816, 0.2774, 0.626], ["O", 0.1072, 0.6377, 0.8919], ["O", 0.6929, 0.3756, 0.5645], ["O", 0.2055, 0.8987, 0.7739], ["Si", 0.9479, 0.8528, 0.6029], ["O", 0.6325, 0.2732, 0.4687], ["O", 0.6539, 0.1609, 0.7409], ["O", 0.7712, 0.7691, 0.4958], ["O", 0.8818, 0.8597, 0.9744], ["O", 0.5383, 0.2752, 0.6075], ["Si", 0.8123, 0.3695, 0.5883], ["O", 0.5281, 0.6282, 0.7441], ["O", 0.5888, 0.0371, 0.4861], ["O", 0.6125, 0.7617, 0.6892], ["O", 0.5129, 0.4831, 0.6416], ["O", 0.1874, 0.2429, 0.4845], ["Si", 0.0286, 0.1845, 0.9208], ["O", 0.5506, 0.7169, 0.9503], ["Si", 0.6412, 0.7017, 0.7317], ["O", 0.3771, 0.1334, 0.7507], ["Si", 0.2925, 0.2947, 0.8562], ["Si", 0.8958, 0.4993, 0.9152], ["O", 0.0496, 0.4493, 0.483], ["O", 0.0676, 0.5682, 0.8149], ["O", 0.681, 0.5494, 0.9769], ["Si", 0.5921, 0.2785, 0.563], ["O", 0.7235, 0.1134, 0.6686], ["O", 0.7445, 0.3543, 0.7788], ["Si", 0.304, 0.7184, 0.6837], ["Si", 0.2269, 0.1504, 0.9253], ["Si", 0.8311, 0.6609, 0.8517], ["O", 0.6561, 0.3374, 0.6738], ["O", 0.0979, 0.7223, 0.9647], ["O", 0.9789, 0.2283, 0.8776], ["Si", 0.6818, 0.8433, 0.8114], ["O", 0.588, 0.3067, 0.9237], ["O", 0.1221, 0.0186, 0.5426], ["O", 0.0675, 0.9138, 0.7092], ["O", 0.0611, 0.7965, 0.582], ["O", 0.232, 0.6619, 0.5769], ["Si", 0.5339, 0.0026, 0.9441], ["Si", 0.0407, 0.3179, 0.5829], ["O", 0.8324, 0.6136, 0.8964], ["O", 0.3073, 0.6349, 0.723], ["Si", 0.3961, 0.6318, 0.7604]]}, "structure_after_r2scan": {"lattice_angstrom": [[11.592, 0.0, 0.0], [0.0, 11.592, 0.0], [0.0, 0.0, 33.413]], "sites_fractional": [["Ge", 0.9977, 0.9853, 0.4243], ["Ge", 0.2694, 0.2593, 0.4476], ["Ge", 0.9836, 0.4374, 0.4391], ["Ge", 0.1988, 0.7233, 0.4227], ["Ge", 0.5095, 0.9772, 0.4478], ["Ge", 0.7354, 0.2985, 0.4306], ["Ge", 0.5849, 0.5709, 0.4409], ["Ge", 0.7854, 0.7803, 0.4429], ["Ge", 0.1339, 0.3596, 0.3917], ["Sn", 0.3863, 0.1223, 0.398], ["Ge", 0.1267, 0.8784, 0.3804], ["Sn", 0.3871, 0.6051, 0.401], ["Ge", 0.6198, 0.413, 0.3851], ["Sn", 0.86, 0.1379, 0.3938], ["Ge", 0.6275, 0.863, 0.3959], ["Sn", 0.9051, 0.6263, 0.401], ["Ge", 0.0022, 0.2515, 0.3471], ["Ge", 0.2579, 0.0062, 0.3462], ["Ge", 0.9991, 0.7504, 0.3444], ["Ge", 0.2463, 0.4973, 0.3497], ["Ge", 0.5074, 0.259, 0.349], ["Ge", 0.7418, 0.9941, 0.3494], ["Ge", 0.4966, 0.7468, 0.3502], ["Ge", 0.7639, 0.5126, 0.3462], ["Ge", 0.125, 0.125, 0.305], ["Ge", 0.375, 0.375, 0.305], ["Ge", 0.125, 0.625, 0.305], ["Ge", 0.375, 0.875, 0.305], ["Ge", 0.625, 0.125, 0.305], ["Ge", 0.875, 0.375, 0.305], ["Ge", 0.625, 0.625, 0.305], ["Ge", 0.875, 0.875, 0.305], ["Ge", 0.0041, 0.9959, 0.2631], ["Ge", 0.2459, 0.2541, 0.2631], ["Ge", 0.0041, 0.4959, 0.2631], ["Ge", 0.2459, 0.7541, 0.2631], ["Ge", 0.5041, 0.9959, 0.2631], ["Ge", 0.7459, 0.2541, 0.2631], ["Ge", 0.5041, 0.4959, 0.2631], ["Ge", 0.7459, 0.7541, 0.2631], ["Ge", 0.125, 0.375, 0.2183], ["Sn", 0.375, 0.125, 0.2183], ["Ge", 0.125, 0.875, 0.2183], ["Sn", 0.375, 0.625, 0.2183], ["Ge", 0.625, 0.375, 0.2183], ["Sn", 0.875, 0.125, 0.2183], ["Ge", 0.625, 0.875, 0.2183], ["Sn", 0.875, 0.625, 0.2183], ["Ge", 0.0041, 0.2541, 0.1735], ["Ge", 0.2459, 0.9959, 0.1735], ["Ge", 0.0041, 0.7541, 0.1735], ["Ge", 0.2459, 0.4959, 0.1735], ["Ge", 0.5041, 0.2541, 0.1735], ["Ge", 0.7459, 0.9959, 0.1735], ["Ge", 0.5041, 0.7541, 0.1735], ["Ge", 0.7459, 0.4959, 0.1735], ["Ge", 0.125, 0.125, 0.1315], ["Ge", 0.375, 0.375, 0.1315], ["Ge", 0.125, 0.625, 0.1315], ["Ge", 0.375, 0.875, 0.1315], ["Ge", 0.625, 0.125, 0.1315], ["Ge", 0.875, 0.375, 0.1315], ["Ge", 0.625, 0.625, 0.1315], ["Ge", 0.875, 0.875, 0.1315], ["Ge", 0.0058, 0.998, 0.0892], ["Ge", 0.241, 0.2529, 0.0882], ["Ge", 0.0162, 0.4899, 0.0877], ["Ge", 0.2406, 0.7572, 0.0882], ["Ge", 0.5085, 0.9925, 0.0907], ["Ge", 0.7396, 0.2471, 0.0891], ["Ge", 0.4961, 0.4991, 0.087], ["Ge", 0.7528, 0.7476, 0.0912], ["Ge", 0.1389, 0.3779, 0.0368], ["Sn", 0.4188, 0.1645, 0.0518], ["Ge", 0.1409, 0.8968, 0.0425], ["Sn", 0.364, 0.6295, 0.0395], ["Ge", 0.5942, 0.3465, 0.0446], ["Sn", 0.8614, 0.1112, 0.0439], ["Ge", 0.634, 0.8675, 0.0476], ["Sn", 0.8902, 0.6304, 0.0458], ["Ge", 0.9608, 0.2732, 0.0052], ["Ge", 0.3191, 0.0158, 0.0039], ["Ge", 0.9958, 0.7901, 0.0024], ["Ge", 0.3157, 0.4738, 0.9834], ["Ge", 0.5182, 0.2946, 0.9716], ["Ge", 0.7621, 0.9553, 0.9966], ["Ge", 0.4977, 0.7843, 0.9987], ["Ge", 0.7481, 0.4765, 0.0182], ["O", 0.9789, 0.8685, 0.5134], ["Si", 0.0478, 0.8009, 0.6855], ["O", 0.3793, 0.5219, 0.7843], ["O", 0.2868, 0.0797, 0.9574], ["Si", 0.1051, 0.6155, 0.9399], ["O", 0.2442, 0.282, 0.7035], ["Si", 0.1234, 0.4858, 0.5223], ["O", 0.5165, 0.1403, 0.9642], ["O", 0.9251, 0.334, 0.5599], ["O", 0.0516, 0.5955, 0.5417], ["O", 0.0767, 0.6446, 0.4336], ["O", 0.6593, 0.8066, 0.7661], ["Si", 0.9628, 0.4999, 0.7982], ["Si", 0.5192, 0.3504, 0.4839], ["O", 0.2925, 0.2276, 0.8154], ["O", 0.9553, 0.8216, 0.6496], ["O", 0.4502, 0.5229, 0.9595], ["O", 0.5483, 0.487, 0.484], ["Si", 0.5687, 0.5866, 0.9491], ["Si", 0.3104, 0.3228, 0.6628], ["O", 0.9136, 0.5286, 0.6771], ["Si", 0.0909, 0.059, 0.587], ["Si", 0.6704, 0.4126, 0.9045], ["Si", 0.9632, 0.5101, 0.6327], ["Si", 0.4734, 0.9451, 0.589], ["Si", 0.0994, 0.6683, 0.5796], ["Si", 0.4731, 0.9843, 0.8503], ["Si", 0.6817, 0.0622, 0.7086], ["O", 0.763, 0.6369, 0.7267], ["O", 0.3753, 0.894, 0.5593], ["O", 0.8463, 0.1582, 0.7808], ["O", 0.4083, 0.3292, 0.4556], ["Si", 0.4128, 0.1907, 0.7939], ["O", 0.7893, 0.993, 0.7301], ["O", 0.3095, 0.0731, 0.6813], ["O", 0.9726, 0.4603, 0.8792], ["Si", 0.4595, 0.4343, 0.8095], ["Si", 0.656, 0.0397, 0.5294], ["O", 0.7959, 0.4198, 0.9259], ["O", 0.142, 0.3913, 0.5574], ["Si", 0.7706, 0.245, 0.7533], ["O", 0.9519, 0.7363, 0.8416], ["O", 0.5172, 0.8689, 0.627], ["O", 0.0493, 0.6129, 0.6206], ["O", 0.4989, 0.3127, 0.5304], ["O", 0.5847, 0.963, 0.5613], ["O", 0.1404, 0.269, 0.939], ["O", 0.39, 0.7045, 0.519], ["Si", 0.523, 0.8675, 0.6752], ["O", 0.2096, 0.8442, 0.5063], ["Si", 0.5467, 0.3576, 0.6481], ["O", 0.5737, 0.9029, 0.8328], ["Si", 0.0829, 0.6829, 0.8468], ["O", 0.8368, 0.2767, 0.7113], ["Si", 0.1071, 0.9782, 0.751], ["O", 0.184, 0.7659, 0.8327], ["O", 0.8261, 0.5436, 0.8197], ["O", 0.9804, 0.3675, 0.8111], ["O", 0.7849, 0.9882, 0.5251], ["O", 0.1758, 0.756, 0.6728], ["O", 0.3641, 0.3257, 0.9738], ["O", 0.9838, 0.5457, 0.9497], ["O", 0.1948, 0.0207, 0.6166], ["O", 0.4794, 0.1032, 0.8241], ["O", 0.3678, 0.6623, 0.6444], ["O", 0.3937, 0.836, 0.6916], ["Si", 0.7106, 0.4393, 0.8168], ["O", 0.3153, 0.2149, 0.8928], ["O", 0.9817, 0.7133, 0.7161], ["O", 0.9394, 0.5185, 0.7523], ["Si", 0.2801, 0.839, 0.8085], ["O", 0.2818, 0.2321, 0.6274], ["Si", 0.8535, 0.0195, 0.7732], ["O", 0.4474, 0.9281, 0.9752], ["O", 0.2952, 0.451, 0.6444], ["O", 0.1145, 0.0859, 0.909], ["O", 0.2147, 0.5346, 0.9483], ["O", 0.1652, 0.3608, 0.8586], ["Si", 0.7674, 0.2596, 0.6686], ["O", 0.8784, 0.9008, 0.4394], ["O", 0.0345, 0.3905, 0.627], ["O", 0.405, 0.5362, 0.5768], ["O", 0.8499, 0.5044, 0.6041], ["O", 0.4125, 0.8938, 0.4774], ["Si", 0.3485, 0.8384, 0.5157], ["O", 0.571, 0.9847, 0.697], ["O", 0.8549, 0.367, 0.4545], ["Si", 0.3021, 0.0947, 0.6332], ["O", 0.4447, 0.3063, 0.6756], ["Si", 0.1004, 0.9347, 0.5071], ["O", 0.8454, 0.8221, 0.5744], ["O", 0.495, 0.0017, 0.8984], ["O", 0.8522, 0.3777, 0.9986], ["O", 0.1558, 0.1052, 0.7409], ["O", 0.4184, 0.0589, 0.6098], ["O", 0.725, 0.7439, 0.8379], ["O", 0.9375, 0.1939, 0.957], ["Si", 0.3939, 0.5376, 0.6254], ["O", 0.9876, 0.9835, 0.776], ["O", 0.3719, 0.7516, 0.7876], ["O", 0.3503, 0.9217, 0.8395], ["O", 0.0945, 0.0017, 0.465], ["O", 0.5859, 0.4991, 0.8128], ["O", 0.7081, 0.3744, 0.8588], ["O", 0.6677, 0.972, 0.9533], ["O", 0.609, 0.5396, 0.9047], ["O", 0.9721, 0.9971, 0.6005], ["Si", 0.8961, 0.6034, 0.7167], ["Si", 0.8445, 0.8615, 0.5267], ["Si", 0.2722, 0.151, 0.7196], ["O", 0.6624, 0.1655, 0.5497], ["O", 0.0744, 0.1937, 0.5923], ["Si", 0.3261, 0.6057, 0.5449], ["O", 0.7852, 0.9489, 0.8077], ["O", 0.2548, 0.5286, 0.5128], ["O", 0.3919, 0.4024, 0.8512], ["Si", 0.0273, 0.3501, 0.857], ["O", 0.4859, 0.3104, 0.7885], ["O", 0.8208, 0.287, 0.6255], ["O", 0.1069, 0.6483, 0.8923], ["O", 0.6999, 0.3818, 0.563], ["O", 0.2081, 0.9105, 0.7752], ["Si", 0.9536, 0.8594, 0.6027], ["O", 0.6319, 0.2756, 0.4692], ["O", 0.6558, 0.1691, 0.7403], ["O", 0.774, 0.7745, 0.4969], ["O", 0.8799, 0.869, 0.9782], ["O", 0.55, 0.2817, 0.6074], ["Si", 0.8188, 0.3768, 0.5871], ["O", 0.5327, 0.6362, 0.7442], ["O", 0.5962, 0.0396, 0.4855], ["O", 0.6159, 0.7698, 0.6886], ["O", 0.5191, 0.4922, 0.6401], ["O", 0.1934, 0.2399, 0.4888], ["Si", 0.0283, 0.193, 0.9214], ["O", 0.5524, 0.7265, 0.9528], ["Si", 0.6445, 0.711, 0.7311], ["O", 0.3792, 0.1396, 0.7509], ["Si", 0.2914, 0.3036, 0.8561], ["Si", 0.8947, 0.5101, 0.9152], ["O", 0.0518, 0.4418, 0.4852], ["O", 0.0685, 0.5749, 0.8153], ["O", 0.673, 0.5512, 0.9787], ["Si", 0.5995, 0.2839, 0.562], ["O", 0.7263, 0.1251, 0.6679], ["O", 0.7448, 0.3615, 0.7792], ["Si", 0.3093, 0.7259, 0.6822], ["Si", 0.2271, 0.1621, 0.9259], ["Si", 0.8329, 0.6707, 0.851], ["O", 0.6626, 0.3504, 0.6738], ["O", 0.094, 0.7337, 0.9652], ["O", 0.9765, 0.2379, 0.8787], ["Si", 0.6845, 0.8532, 0.8106], ["O", 0.5871, 0.3191, 0.9242], ["O", 0.1238, 0.0269, 0.5419], ["O", 0.0737, 0.9187, 0.7091], ["O", 0.0673, 0.8022, 0.5827], ["O", 0.237, 0.667, 0.5759], ["Si", 0.5355, 0.0142, 0.9455], ["Si", 0.0477, 0.3245, 0.5836], ["O", 0.8323, 0.6241, 0.8957], ["O", 0.3127, 0.6433, 0.7216], ["Si", 0.3997, 0.6405, 0.7595]]}, "definitions": "The barrier for holes is the channel's valence edge less the insulator's, and that for electrons is the insulator's conduction edge less the channel's. By our own rule, the glass's valence edge passes over one filled level for every 20 anions, which in oxides usually puts it 0.2 to 0.7 eV under the highest, and with nitrogen can put it further. Its conduction edge passes over up to as many empty levels that are spread over fewer than ten atoms.", "notes_on_the_results": {"caveats": ["The channel has next to no gap in this calculation, and any that the real one has would lower the barrier for electrons."]}, "run_times": ["r²SCAN and HSE06 on the channel's crystal in our DFT code (8 atoms): 55 s on 16 vCPUs (Intel Xeon).", "melt, quench and vibrations of the glass with PET-MAD, 6 runs (117 atoms): 2,438 to 2,602 s each on 4 vCPUs (AMD EPYC).", "r²SCAN relaxation of the glass in our DFT code, 6 runs (117 atoms): 114 to 294 s each on 16 vCPUs (AMD EPYC, Intel Xeon).", "levels of the glass in our DFT code, once with HSE06 and twice with dielectric-dependent PBE0, 6 runs (117 atoms): 205 to 374 s each on 16 vCPUs (AMD EPYC, Intel Xeon).", "melt and quench of the insulator on the channel with PET-MAD, 10 runs (251 atoms): 525 to 2,206 s each on 16 vCPUs (AMD EPYC, Intel Xeon).", "r²SCAN relaxation of the stack in our DFT code, 10 runs (251 atoms): 273 to 662 s each on 16 vCPUs (AMD EPYC, Intel Xeon)."]}